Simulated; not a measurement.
{"formula": "Sc6IrAs2", "space_group": "P-62m", "property": "magnetic ordering temperature, exchange couplings and magnons", "method": {"name": "r²SCAN linear response, with a classical Monte Carlo", "program": "The DFT code and UppASD 6.0.2"}, "notes": ["The spins are turned slightly, with all the electrons free to relax, and the energy is mapped on E = −Σ J e·e over pairs of unit vectors, so a positive J favours parallel spins.", "The Curie–Weiss temperature is much rougher than an ordering temperature, and can have the wrong sign where couplings compete.", "A coupling's neighbours are the number of such pairs that an atom of its first site has, on average.", "An element's sites are numbered as they come in the structure.", "The values leave out spin–orbit coupling.", "The remaining notes are on the crystal's structure and ground state.", "r²SCAN can give a metal moments that are too large, or that the real one lacks, and can choose the wrong order."], "caution": "Some of these results are doubtful; see the notes after them.", "values": {"curie_temperature_K": 258, "mean_field_temperature_K": 396, "curie_weiss_temperature_K": 396, "model_keeps_the_order": true, "magnon_bandwidth_meV": 297, "spin_wave_stiffness_meV_Å2": 352, "exchange_stiffness_pJ_per_m": 2.8, "mean_spins_with_what_they_induce_μB": {"Sc1": 1.19}, "chief_couplings": [{"pair": "Sc1–Sc1", "distance_Å": 3.88, "neighbours": 2, "J_meV": 24.1}, {"pair": "Sc1–Sc1", "distance_Å": 3.88, "neighbours": 4, "J_meV": 9.7}, {"pair": "Sc1–Sc1", "distance_Å": 5.18, "neighbours": 2, "J_meV": -7.8}, {"pair": "Sc1–Sc1", "distance_Å": 5.48, "neighbours": 8, "J_meV": 4.2}, {"pair": "Sc1–Sc1", "distance_Å": 6.47, "neighbours": 4, "J_meV": -0.9}, {"pair": "Sc1–Sc1", "distance_Å": 7.37, "neighbours": 2, "J_meV": -3.1}, {"pair": "Sc1–Sc1", "distance_Å": 7.37, "neighbours": 4, "J_meV": 1.0}, {"pair": "Sc1–Sc1", "distance_Å": 7.59, "neighbours": 2, "J_meV": 1.3}, {"pair": "Sc1–Sc1", "distance_Å": 7.75, "neighbours": 2, "J_meV": -4.6}]}, "structure": {"cell": {"a": 7.368, "c": 3.877}, "sites": [["Sc", "3f", 0.4056, 0, 0], ["Sc", "3g", 0.7507, 0, 0.5], ["Ir", "1a", 0, 0, 0], ["As", "2d", "1/3", "2/3", 0.5]], "relaxed_in": "r²SCAN", "starting_structure": "a calculated one from the Alexandria database"}, "ground_state": {"method": "r²SCAN", "program": "dft", "energy_above_hull_meV_per_atom": 33, "magnetic_order": "ferromagnetic"}, "notes_on_the_results": {"notes": ["In this calculation it is a metal. The moments on Sc2 (0.46 μB), Ir (0.12 μB) and As (0.13 μB) count as induced, and not as spins. Induced moments are by Hirshfeld's partitioning.", "All of one atom's couplings add up to: Sc1 +102 meV. The model fades them out between 12 and 24 Å, and each sum is of the faded ones, though the chief couplings are given whole.", "In the model this order is stable against every small turn, so no spiral, canting or other order lies lower.", "Moments this small change their size as they turn, which the model leaves out, so the temperatures may be wrong by a factor of two or more. Couplings that oppose this order cancel 32% of those that favour it. The Monte Carlo's figure is sensitive to errors in that share.", "The magnons are from linear spin-wave theory without anisotropy. Their stiffness is the geometric mean of three principal values that run from 320 to 430 meV Å². The higher magnons would be broadened by the electrons' spin flips. The model holds these small moments at a fixed size, so its magnons may be far off.", "The response is on a k-mesh of 637 points, with a smearing of 0.1 eV.", "A metal's distant couplings converge slowly. In our test on 142 metals of up to 16 atoms, by the force theorem, a k-mesh 1.5 times as fine, with the couplings faded out by 36 Å, changed the mean-field temperature by a median 1%. It changed those stiffnesses and magnon speeds that we would give as values by a median 3%, and one in ten by over 14%, and it reversed the order's stability against small turns in 9 of the metals."]}, "run_times": {"this_property": ["r²SCAN single point (9 atoms, 112 k-points, spin-polarised, light settings): 17 s on 4 vCPUs (AMD EPYC).", "r²SCAN single point with exchange couplings (9 atoms, 637 k-points, spin-polarised): 25 min on 16 vCPUs (Intel Xeon).", "UppASD, classical Heisenberg Monte Carlo temperature scan with the model's ground state and spin waves (3 spins and 1,428 couplings per cell, supercells of some thousands of spins): 6.0 min on 2 vCPUs (AMD EPYC).", "Together these used 7.0 vCPU-hours."]}}